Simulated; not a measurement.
{"property": "XPS core-level shifts at a defect", "host": "silicon", "formula": "Si", "space_group": "Fd-3m", "defect": "an interstitial Ir", "symbol": "Ir_i(+1)", "charge": 1, "method": "Every value is calculated by DFT, and not measured, in the plane-wave PAW program VASP 6.6.1. The cell has 216 sites, on a lattice from r²SCAN in our DFT code, with one mean-value k-point, a cutoff of 320 eV and the PAW files Ir and Si_GW. The start is the lowest state of this charge in an earlier search of many sites, shapes and spins, in r²SCAN and HSE06. Its relaxation is in the meta-GGA r²SCAN, as a closed shell. That state's bonds, charges and core levels are used to choose at most three atoms, within 5.5 Å of the defect. On that structure, r²SCAN, the screened hybrid HSE06 and the GGA PBEsol give each one's binding energy as the difference of two total energies (ΔSCF), without and with a whole core hole. Its electron leaves the cell, the valence electrons relax, and the atoms and the other core electrons are held. The hole has no spin, and there is no spin–orbit coupling. Such an energy holds a constant of the PAW file, so only its shift is given, from a reference in the same supercell. Our own code aligns each cell with the perfect one by its far atoms' core levels, and takes out the potential of a charged defect's images, as Kumagai and Oba's point charges (Phys. Rev. B 89, 195205) in the crystal's calculated static permittivity. The warm-ups start from neutral atoms' density, which in a charged cell draws a harmless warning from VASP's mixer (BRMIX).", "definitions": "A positive shift is to a higher binding energy. It's that between two peaks of one sample, with one Fermi level, in the limit of few defects. A defect that moves the Fermi level also moves all the peaks together, which isn't counted. A charged defect's own potential is counted, with no screening by free carriers or by a nearby defect of the other sign. The initial-state part is from the Kohn–Sham core level in the ground state, and the screening part is the rest, which is negative where the electrons screen the hole better than at the reference. The final state is the one that an SCF with a closed shell reached, and there are no satellites, widths or intensities. Few atoms lie beside a dilute defect, so a shift doesn't show that its peak could be seen. A small v is a vacancy.", "lab_check": "This method missed its lab check, whose mark was a mean miss of 25%. On 36 shifts of a host's atom with one or two known bonds changed, r²SCAN's mean miss was 0.63 eV, or 56% of the measured shifts' mean size (59% in HSE06 and 52% in PBEsol). Of the 34 that were measured at 0.3 eV or more, it gave 33 the right sign and 1 almost no shift, but it gave the smaller shift of Si–H in silicon the wrong sign. All are lines of O, C, Si, Ge or As, so no metal's line was checked, and none was measured at a lone defect in a bulk crystal. They are of the same bond at a surface, at an interface or in a film, where its strain, screening and charge differ. Our shift was too large in 13 of the 14 where our defect was charged (mostly O–H), and too small in 15 of the 22 where it was neutral. On 6 shifts between two forms of a guest, mostly in heavily doped or implanted samples, r²SCAN's mean miss was 2.55 eV (89%), with every sign right. Most of that miss is from two shifts in SiO₂ between forms of opposite charge, which it made about 2.5 times too large.", "known_error": "In our tests in r²SCAN, a cell about twice as large moved 35 shifts at 16 charged defects by a mean 0.02 eV (1.5% of their mean size) and at most 0.08, and 12 shifts at 6 neutral ones by a mean 0.04 eV (6%) and at most 0.15, at a deep defect in silicon. A cutoff of 600 eV with harder PAW files for the light elements moved 20 shifts by a mean 0.01 eV (0.7%). Like atoms' core levels in the perfect cells differ by up to 0.04 eV, and mostly by under 0.01, so a shift of under 0.1 eV means little. Searching 47 defects again, with three times the random moves, found a state that was over 0.1 eV lower at 5 of their 154 stable charges (3%), all in oxides.", "notes": ["In the search for starts, another spin was too close to this closed shell to tell which is lower.", "With one k-point, atoms that should be alike beside a deep defect in silicon can differ in their places and shifts, and the most shifted of them is the one given. ", "Ir's PAW file holds its 5s and 5p shells frozen. It wasn't tested, but in our tests on gas molecules such files made W's and Pt's 4f shifts 31 and 4% larger than all-electron ΔSCF's in PySCF.", "In our tests on a few gas molecules, the frozen core of this PAW file for Si made Si 2p shifts about 10% larger than all-electron ΔSCF's in PySCF with bonds to F or Cl, and about 20% with bonds to O."], "lines": [{"line": "Ir 4f", "atom": "Ir1", "which": "the defect's own Ir", "neighbours_in_r²SCAN": "6 Si at 2.30 to 2.45 Å", "against": "the line of Ir_Si(-1) in the same crystal", "no_value": {"r²SCAN": "With the core hole, the far atoms feel about half of the usual charge or less, by a rough test of ours. So unless a filled defect level is only polarised, the valence band may have given the defect much of an electron, leaving a hole spread over the cell, whose energy this cell can't give."}}, {"line": "Si 2p", "atom": "Si2", "which": "the Si whose bonds the defect changes most, or one of several such, which is on or near a site of its own, 2.3 Å from the nearest part of the defect", "neighbours_in_r²SCAN": "1 Ir at 2.30 Å and 4 Si at 2.32 to 2.69 Å", "against": "the line of Si in the perfect crystal", "no_value": {"r²SCAN": "With the core hole, the far atoms feel about half of the usual charge or less, by a rough test of ours. So unless a filled defect level is only polarised, the valence band may have given the defect much of an electron, leaving a hole spread over the cell, whose energy this cell can't give."}}], "structure_in_r²SCAN": {"shape": "One Ir lies between the sites, with 6 Si at 2.30 to 2.45 Å.", "largest_force_eV_per_Å": 0.03, "triplet_above_the_closed_shell_at_this_structure_and_k_point_eV": 0.33, "nearest_and_most_shifted_atoms": {"columns": "atom, x, y and z (Å from the defect's middle), and initial-state shift (eV; Ir 4f and Si 2p) from its own site in the perfect crystal, or for one of the defect's own atoms from its reference", "rows": ["Ir1 0.000 0.000 0.000 +0.44", "Si2 2.173 -0.536 0.530 +0.88", "Si3 0.558 0.911 2.131 +0.47", "Si4 -2.138 0.748 -0.746 +0.82", "Si5 0.561 -2.132 -0.910 +0.46", "Si6 -0.628 -0.631 -2.286 +0.48", "Si7 -0.630 2.286 0.628 +0.47", "Si8 -2.042 -1.927 1.926 +0.27", "Si9 -0.738 -0.583 3.374 +0.19", "Si10 -0.737 -3.376 0.582 +0.19", "Si11 -3.478 -0.606 0.605 +0.20", "Si12 2.034 2.143 -2.145 +0.24", "Si13 3.478 0.825 -0.827 +0.19", "Si14 0.706 3.567 -0.804 +0.18", "Si15 0.706 0.802 -3.568 +0.18", "Si16 3.374 -1.947 1.946 +0.35", "Si17 -3.369 2.153 -2.155 +0.39"]}, "references": {"Ir_Si(-1)": "One Ir lies on a 4-fold site of Si, with 4 Si at 2.29 to 2.34 Å."}, "primitive_cell_Å": ["0.0000 2.7221 -2.7221", "-2.7221 -2.7221 0.0000", "0.0000 2.7221 2.7221"], "supercell_matrix": [[-3, -6, -3], [-3, 0, 3], [-3, 0, -3]], "nearest_image_Å": 16.3}, "run_times": ["r²SCAN relaxation in VASP, with core levels and a triplet's single point, 2 runs (216 to 217 atoms): 838 to 1,290 s each on 16 vCPUs (AMD EPYC).", "r²SCAN relaxation of the perfect cell in VASP, with core levels and Bader charges (216 atoms): 466 s on 16 vCPUs (AMD EPYC).", "r²SCAN single point in VASP, and its Bader charges in critic2 (216 atoms): 447 s on 16 vCPUs (Intel Xeon).", "r²SCAN single points without a core hole and with each, in VASP, from a semilocal warm-up, 3 runs (216 to 217 atoms): 488 to 1,504 s each on 16 vCPUs (Intel Xeon)."]}